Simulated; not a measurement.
{"formula": "Y5In", "space_group": "Cm", "property": "altermagnetism and spin splitting", "method": {"name": "r²SCAN", "program": "dft", "known_error": "Its classing of a given order agreed with a second analysis for all 137 antiferromagnets in our tests, so it is as sure as the calculated order and structure."}, "notes": ["The remaining notes are on the crystal's structure and ground state.", "r²SCAN can give a metal moments that are too large, or that the real one lacks, and can choose the wrong order."], "values": {"is_altermagnet": false, "largest_spin_moment_within_a_sphere_μB": 0.25}, "structure": {"cell": {"a": 12.812, "b": 3.656, "c": 8.32, "beta": 107.03}, "sites": [["Y", "2a", 0, 0, 0], ["Y", "2a", 0.0168, 0, 0.6051], ["Y", "2a", 0.2992, 0, 0.6957], ["Y", "2a", 0.3472, 0, 0.2382], ["Y", "2a", 0.6357, 0, 0.344], ["In", "2a", 0.6952, 0, 0.9322]], "relaxed_in": "r²SCAN", "starting_structure": "a calculated one from the Alexandria database"}, "ground_state": {"method": "r²SCAN", "program": "dft", "energy_above_hull_meV_per_atom": 64, "magnetic_order": "antiferromagnetic"}, "notes_on_the_results": {"notes": ["In the calculated order, spins are opposed in all of the Y2–Y3 pairs at 3.47 Å and in none of the Y2–Y5 pairs at 3.51 Å. An element's sites are numbered as they come in the structure. The real crystal's pattern can be another.", "It isn't an altermagnet, since a translation takes one spin's atoms to the other's, which makes the two spins' bands the same at every k-point. None of the orders that were searched is one."]}}